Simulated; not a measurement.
{"formula": "Cr3Ir", "space_group": "Pm-3n", "property": "sound speeds, the Debye temperature, and rough estimates of the thermal conductivity", "method": {"name": "Christoffel's equation for sound, starting from the crystal as relaxed in revPBE+D3", "program": "dft", "run_in": "revPBE+D3", "by_quantity": ["Debye temperature, longitudinal speed of sound, transverse speed of sound: revPBE+D3, from the elastic constants"], "in_general": "The elastic constants, from strained cells in the ground state's own method, give the speeds and the Debye temperature. Cahill's model gives the conductivity of a glass, and Slack's formula a rough one for the crystal, with no scattering calculated and the anharmonicity guessed from Poisson's ratio. In our test on 51 measured crystals, with r²SCAN's elastic constants, Slack's was typically off by a factor of 2.6, either way. The ground state's own program gives the stresses. Our own scripts fit the elastic constants to them, and apply the published formulas."}, "values": {"longitudinal_sound_speed_of_a_polycrystal_in_km/s": 5.81, "shear_sound_speed_of_a_polycrystal_in_km/s": 3.17, "Debye_mean_of_the_sound_speeds_in_km/s": 3.51, "highest_sound_speed_in_any_direction_in_km/s": 6.21, "lowest_sound_speed_in_any_direction_in_km/s": 2.85, "acoustic_impedance_of_a_polycrystal_in_MRayl": 68.7, "Debye_temperature_from_the_elastic_constants_in_K": 454, "least_lattice_thermal_conductivity_at_300_K_by_Cahill's_model_in_W/(m_K)": 1.09, "lattice_thermal_conductivity_at_300_K_by_Slack's_formula_in_W/(m_K)": null}, "structure": {"cell": {"a": 4.606}, "sites": [["Cr", "6c", 0.25, 0, 0.5], ["Ir", "2a", 0, 0, 0]], "relaxed_in": "revPBE+D3", "starting_structure": "a measured one from the Crystallography Open Database"}, "notes_on_the_results": {"notes": ["Sound, from the elastic constants by the DFT code's revPBE+D3: in a polycrystal 5.81 km/s lengthwise and 3.17 in shear, from a bulk modulus of 240 GPa, a shear modulus of 119 GPa and a density of 11.84 g/cm³. Its acoustic impedance is 68.7 MRayl.", "The three waves' speeds in km/s are 6.21, 2.85 and 2.85 along a. Over all directions they range from 2.85 to 6.21.", "Debye temperature: 454 K, from a mean speed of 3.51 km/s, which is over the single crystal's directions and weights the slowest waves most.", "Cahill's model gives 1.09 W/(m K) at 300 K for the conductivity that its lattice would have as a glass, which is roughly the least that it could have.", "In revPBE+D3 it is a metal, whose electrons carry and scatter heat, so Slack's estimate is left out."]}, "run_times": {"this_calculation": ["revPBE+D3 relaxation in a fixed cell for the elastic constants, 5 runs (8 atoms, 15×15×15 k-mesh, spin-polarised): from 64 s (1 step) to 12 min (4 steps) on 16 vCPUs, summing to 37 min."]}}